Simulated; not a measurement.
{"formula": "K3Tl3PbBr8", "space_group": "R-3m", "property": "Bader charges", "method": {"name": "r²SCAN+rVV10, with Bader's analysis of the density", "program": "our DFT code", "known_error": "In our tests on over 100 crystals, our DFT code's and VASP's mean charges of an element differed by 0.01 e in the median, and by about 0.3 e at most, in perchlorates, where our DFT code's match a calculation with all the electrons."}, "notes": ["A Bader charge is not an oxidation state: in a salt it's usually smaller, and in an alloy it also counts how the atoms share the space.", "Our own script averages the atoms' charges, and gives any maximum of the density on a bond between two like atoms of a non-metal or metalloid to those atoms.", "The values leave out spin–orbit coupling.", "The remaining notes are on the crystal's structure and ground state.", "Without spin–orbit coupling, the gap in r²SCAN+rVV10 of a halide of Tl or Pb is typically about 10% too narrow.", "With spin–orbit coupling a gap in r²SCAN+rVV10 is usually too narrow, so it needn't be nearer the real one than the gap without."], "structure": {"cell": {"a": 9.275, "c": 22.74}, "sites": [["K", "9d", 0.5, 0, 0.5], ["Tl", "9e", 0.5, 0, 0], ["Pb", "3b", 0, 0, 0.5], ["Br", "6c", 0, 0, 0.2476], ["Br", "18h", 0.1563, 0.8437, 0.5758]], "relaxed_in": "r²SCAN+rVV10", "starting_structure": "a calculated one from the Alexandria database"}, "values": {"mean_charges_e": {"K": 0.84, "Tl": 0.68, "Pb": 1.19, "Br": -0.72}, "mean_basin_volumes_Å3": {"K": 21.9, "Tl": 33.5, "Pb": 25.4, "Br": 42.6}}, "ground_state": {"method": "r²SCAN+rVV10", "program": "our DFT code", "energy_above_hull_meV_per_atom": 33, "magnetic_order": "none"}, "notes_on_the_results": {"notes": ["The basins leave out 6% of the cell, where the density is under 0.001 electrons per bohr³."]}, "run_times": {"this_property": ["Our DFT code, r²SCAN+rVV10 single point with Bader charges (15 atoms, 4×4×4 k-mesh): 48 s on 4 vCPUs (Intel Xeon)."]}}